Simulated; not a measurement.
{"formula": "VTe4", "space_group": "P4/nbm", "property": "Bader charges", "method": {"name": "r²SCAN+rVV10, with Bader's analysis of the density", "program": "our DFT code", "known_error": "In our tests on over 100 crystals, our DFT code's and VASP's mean charges of an element differed by 0.01 e in the median, and by about 0.3 e at most, in perchlorates, where our DFT code's match a calculation with all the electrons."}, "notes": ["A Bader charge is not an oxidation state: in a salt it's usually smaller, and in an alloy it also counts how the atoms share the space.", "Our own script averages the atoms' charges, and gives any maximum of the density on a bond between two like atoms of a non-metal or metalloid to those atoms.", "Electrons between the atoms, as in an electride, count as an atom's unless the density has a maximum there.", "The values leave out spin–orbit coupling.", "The remaining notes are on the crystal's structure and ground state.", "r²SCAN+rVV10 can give a metal moments that are too large, or that the real one lacks, and can choose the wrong order."], "caution": "The crystal's structure or ground state is in some doubt; see the notes after the results.", "structure": {"origin_choice": 2, "cell": {"a": 6.281, "c": 7.194}, "sites": [["V", "2a", 0.25, 0.25, 0], ["Te", "8m", 0.0892, 0.9108, 0.2293]], "relaxed_in": "r²SCAN+rVV10", "starting_structure": "a calculated one from the Alexandria database"}, "values": {"mean_charges_e": {"V": 1.15, "Te": -0.29}, "mean_basin_volumes_Å3": {"V": 11.8, "Te": 32.5}}, "ground_state": {"method": "r²SCAN+rVV10", "program": "our DFT code", "energy_above_hull_meV_per_atom": 112, "magnetic_order": "antiferromagnetic", "kind_of_order_is_decided_in_this_method": false}, "notes_on_the_results": {"notes": ["The remaining notes are on the crystal's structure and ground state.", "Another structure of this formula, one built by analogy in space group P4/mcc, lies 25 meV per atom below the crystal.", "The magnetic order is undecided, since the lowest states are too close to rank with confidence."]}, "run_times": {"this_property": ["Our DFT code, r²SCAN+rVV10 single point with Bader charges (20 atoms, 196 k-points, spin-polarised): 61 s on 16 vCPUs (AMD EPYC)."]}}